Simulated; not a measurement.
{"formula": "Rb2NbF6", "space_group": "P-3m1", "property": "lattice thermal conductivity", "of": {"temperature_K": 600}, "method": {"name": "the phonons' Boltzmann equation with three-phonon, four-phonon and isotope scattering but none by spins, and wave-like tunnelling between branches, on forces from r²SCAN", "program": "The DFT code, phono3py 4.13 and FourPhonon 1.3, with our own scripts for the force constants", "known_error": "Our test against measurement left out runs that failed such a check."}, "notes": ["The forces are those of the antiferromagnetic state that was calculated, at 0 K. Heat that the spins carry is left out, and so is their scattering of phonons. That scattering would lower the lattice's part, above all where the spins are disordered. In our test at 300 K, MnF₂, MnO and MnTe, and NiO and Fe₂O₃ with a U, came out at 0.7 to 1.4 times their measured conductivities, but Cr₂O₃ at 3.4 times.", "Wavevectors q are in the reciprocal axes of the conventional cell.", "The remaining notes are on the crystal's structure and ground state.", "r²SCAN can choose the wrong magnetic order, or give one to a crystal that really has none."], "caution": "Some of these results are doubtful; see the notes after them.", "values": {"conductivity_W_per_m_K": null}, "structure": {"cell": {"a": 6.148, "c": 4.616}, "sites": [["Rb", "2d", "1/3", "2/3", 0.297], ["Nb", "1a", 0, 0, 0], ["F", "6i", 0.1605, 0.8395, 0.7807]], "relaxed_in": "r²SCAN", "starting_structure": "a measured one from the Crystallography Open Database"}, "ground_state": {"method": "r²SCAN", "program": "dft", "energy_above_hull_meV_per_atom": 0, "magnetic_order": "antiferromagnetic"}, "notes_on_the_results": {"notes": ["The conductivity isn't settled, since the fitted force constants miss the harmonic forces by 6.1%, where the limit is 5%. That is a failure of the fit, which in a magnet or a metal can come of the electrons changing their state as the atoms move.", "The fitted force constants miss the cubic forces by 29.1%, where the limit is 25%. That is a failure of the fit, which in a magnet or a metal can come of the electrons changing their state as the atoms move. In displacements as large as thermal motion's at 600 K the cubic forces are 33.0% of the harmonic ones, and we trust force constants of the lattice at rest only up to 30%. Its phonons' widths are on average 34.4% of their frequencies, counting none as over 100%, where we trust this perturbation theory only up to 8%. Without four-phonon scattering, whose calculated rates are unsure once they are so high, the mean width would be 9.4%. The solution itself came to 0.56 W/(m K), as a mean over directions. That and the figures below may be far off, and count as no values. In our tests, crystals that were too anharmonic mostly came out at 0.4 to 0.9 times their measured conductivities, but CuI at 4 times. The force constants were fitted to the forces in 52 randomly displaced supercells, with Born charges found by perturbation theory with PBEsol+U, on the crystal as relaxed in that, with a U of 3.5 eV on Nb.", "By direction, the solution came to 0.57 W/(m K) in the plane of a and b, and 0.54 along c.", "The heat capacity is 2.39 MJ/(m³ K). In displacements as large as classical thermal motion's, the cubic forces are 33% of the harmonic ones. The strongest bonds set that figure, which says little of a loosely held atom. Over all the modes, most of which carry little heat, the phonons' widths are on average 34.4% of their frequencies, and would be 9.4% without four-phonon scattering. Four-phonon collisions make 39% of the scattering of those that carry the heat.", "Half of the heat is carried by phonons below 44 cm⁻¹, and nine tenths below 491, in a spectrum that reaches 598 and whose widest gap runs from 278 to 349. Half is carried by free paths of over 1.1 nm, in modes that hold 2.0% of the heat capacity. Half is carried by phonons that are faster than 1.8 km/s, and half by those that live longer than 0.72 ps. These medians follow whichever modes still carry the heat, so more scattering can raise them.", "By frequency, in steps of 100 cm⁻¹ from zero, the shares of the heat are 73, 6, 4, 5, 3 and 9%. By branch, counted from the lowest at each wavevector, the first 6 carry 21, 26, 17, 3, 0 and 1%, and the other 21 together 32%.", "These are the 8 modes with the largest shares of the heat on this mesh of 1,053 wavevectors, each with its number of equivalent wavevectors, its frequency, speed and lifetime, and their joint share: branch 3 at q = (1/9, 0, 0), ×6, 24 cm⁻¹, 3.4 km/s, 3.3 ps, 5.5%; branch 3 at q = (0, 1/9, 1/13), ×6, 32 cm⁻¹, 3.5 km/s, 2.3 ps, 3.4%; branch 2 at q = (1/9, 0, 0), ×6, 14 cm⁻¹, 2.0 km/s, 4.3 ps, 2.7%; branch 3 at q = (1/9, 0, 1/13), ×6, 31 cm⁻¹, 3.3 km/s, 1.9 ps, 2.4%; branch 3 at q = (0, 0, 1/13), ×2, 18 cm⁻¹, 3.2 km/s, 5.2 ps, 2.2%; branch 1 at q = (1/9, 0, 0), ×6, 12 cm⁻¹, 1.8 km/s, 3.4 ps, 1.7%; branch 2 at q = (1/9, 1/9, 1/13), ×12, 25 cm⁻¹, 2.0 km/s, 1.8 ps, 1.5%; branch 1 at q = (1/9, 0, 1/13), ×6, 15 cm⁻¹, 1.9 km/s, 3.0 ps, 1.4%. The modes nearest Γ also stand for the longer waves that the mesh misses, so their shares, and those of the lowest frequencies, depend on the mesh. The four-phonon rates are sampled at random, so the lifetime and share of a mode that is scattered mostly that way can be far off.", "It would be 55% higher without four-phonon scattering, the same with one isotope of each element, and the same by relaxation times. Tunnelling between modes gives 64% of it, or 0.36 W/(m K), which is left out of the shares of the heat above. Our own correction for the longest sound waves, which phono3py's mesh samples poorly, gives 4% of the conductivity. In grains of 100 nm, whose walls scatter every phonon, it is 0.55 W/(m K), or 98% as much. That includes 0.36 W/(m K) of tunnelling, which was calculated again with the walls' scattering added to the modes' widths. Of the heat in those grains, tunnelling aside, half is carried below 45 cm⁻¹ and nine tenths below 494, and the lowest three branches carry 62%. With tunnelling, the conductivity within such a grain is 0.57 W/(m K) along a, 0.57 along b and 0.53 along c. Tunnelling isn't calculated again for the mean values without four-phonon scattering and with one isotope of each element, but is held at 0.36 W/(m K).", "By the fitted force constants, the lowest optical mode at Γ is 40 cm⁻¹, moving the atoms mostly perpendicular to c, with 100% of its kinetic energy on F; and the lowest mode of the waves that double the cell, at M, is 44 cm⁻¹, moving the atoms mostly perpendicular to c, with 37% of its kinetic energy on Rb, 32% on F and 31% on Nb. Under 40 cm⁻¹ the fit can be off by tens of cm⁻¹, and can hide a weak instability. A mode can be low because its atoms are heavy, so these shares needn't show which atom is held most loosely.", "At 600 K its phonons are strongly damped. Heat then also shifts their frequencies, which is left out, and can change the value by a third or more.", "A separate calculation of its harmonic spectrum, by frozen waves, found no imaginary mode at its own wavevectors.", "The remaining notes are on the crystal's structure and ground state.", "Learned potentials relaxed some other structures of this formula and put them higher, and DFT didn't calculate them, so one may still be lower.", "Without a U, the gap in r²SCAN of a compound with moments on an open d shell can be several times too narrow."]}, "run_times": {"this_property": ["Drawing of randomly displaced supercells: 1 s on 4 vCPUs (Intel Xeon).", "r²SCAN single point, 56 runs (spin-polarised): from 29 s (54 atoms, 2×2×2 k-mesh) to 3.3 min (90 atoms, 6 k-points) on 16 vCPUs, summing to 74 min.", "PBEsol+U single point, 5 runs (18 atoms, spin-polarised): from 8 s (18 k-points, light settings) to 17 s (144 k-points) on 4 vCPUs (AMD EPYC), summing to 52 s.", "PBEsol+U search for the lowest filling of the orbitals, 2 runs (18 atoms, 9 k-points, spin-polarised, light settings): 4 to 22 s each on 4 vCPUs (AMD EPYC).", "PBEsol+U relaxation (18 atoms, 36 k-points, spin-polarised, 5 steps): 16 s on 4 vCPUs (AMD EPYC).", "PBEsol+U single point with band energies, 2 runs (18 atoms, 144 k-points, spin-polarised): 13 s (bands at 47 k-points) and 14 s (bands at 48 k-points) on 16 vCPUs (AMD EPYC).", "PBEsol+U DFPT permittivity and Born charges with their ground state (18 atoms, 75 k-points, 144-point k-mesh for the field's response in a reduced basis, spin-polarised): 2.2 min on 16 vCPUs (AMD EPYC).", "phono3py and FourPhonon, phonon Boltzmann transport with three-phonon scattering and randomly sampled four-phonon processes, after a fit of force constants to given forces (9 atoms, 1,053 three-phonon q-points): 3.4 min on 16 vCPUs (Intel Xeon).", "Together these used 22 vCPU-hours."]}}